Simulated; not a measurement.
{"material": "Mo(110) on AlN(11−20) (wurtzite structure)", "family": "metal films on covalent crystals", "design": {"metal": "Mo(110)", "substrate": "AlN(11-20)"}, "interface": "Mo(110) on AlN(11−20) (wurtzite structure)", "metal_structure": "bcc", "model": "A clean film on a clean face, at 0 K. It is strained to a common cell with at least six of its atoms to a layer, and never to a smaller one or a multiple of that, even where the two lattices match, so it usually meets the face at many different sites. The work of adhesion is the work to part them, or twice the metal's surface energy if that is less. The contact angle follows from it by the Young–Dupré equation.", "method": "r²SCAN+rVV10 with PAW at 450 eV, in the DFT code. The learned potential PET-MAD searched for the face's reconstruction and the film's placing, and DFT relaxed the lowest that it found, with the ceramic's lower half held and the film's outer layers rigid. There is no dipole correction. Each material's crystal and surface energy, and an insulator's band edges, were calculated once beforehand, and aren't among this design's timed runs.", "check_against_measurements": {"summary": "This method failed its check. The work of adhesion was compared with published wetting, mostly read at second hand. Nearly all is of liquid drops, whose works were divided by 0.78, the median ratio of the liquids' measured tensions to the calculated surface energies. On 27 pairs, changes were 0.65 J/m² off, where 0.45 was allowed and predicting none gives 0.61, and the values were 0.7 J/m² too high on average, perhaps because the measured faces were oxidised. Changes of metal on one crystal were 0.44 off, against 0.70, and changes of crystal 0.92, against 0.36. The angle was not scored, and the height and the barrier are unchecked. Only six of the listed crystals were compared, and no film of Sb, Bi or a compound.", "properties": {}}, "work_of_adhesion_J_per_m2": 2.56, "work_to_part_J_per_m2": 2.56, "work_to_part_before_sides_relax_J_per_m2": 3.42, "work_to_part_by_PET_MAD_J_per_m2": 2.03, "given_back_as_sides_relax_J_per_m2": {"film": 0.35, "ceramic": 0.51}, "contact_angle_degrees": 104, "metal_surface_energy_J_per_m2": 3.37, "ceramic_surface_energy_mean_of_both_faces_J_per_m2": 2.71, "first_layer_above_highest_ceramic_atom_angstrom": 2.04, "first_layer_to_nearest_ceramic_atom": {"Mo–Al": {"least_angstrom": 2.5, "mean_angstrom": 2.74, "film_atoms": 11, "film_atoms_near_the_least": 8, "near_means_within_angstrom": 0.35}, "Mo–N": {"least_angstrom": 2.1, "mean_angstrom": 2.56, "film_atoms": 11, "film_atoms_near_the_least": 7, "near_means_within_angstrom": 0.35}}, "in_the_top_angstrom_of_a_cell_of_the_bare_face": "2 N and 2 Al", "area_angstrom2": 80.2, "film_principal_strains": [0.031, 0.0118], "angle_as_laid_between_film_shortest_in_plane_bond_and_face_shortest_repeat_degrees": 10.2, "k_mesh": [5, 2, 1], "electron_barrier_with_HSE06_edges_eV": 2.58, "ceramic_HSE06_gap_on_its_mesh_eV": 5.63, "barrier_range_over_the_middle_atoms_eV": 0.18, "barrier_definition": "The bulk's HSE06 conduction edge, lined up on the electrostatic potential at the slab's middle atoms, less the slab's r²SCAN+rVV10 Fermi level. The range is the span of those atoms' line-ups. That span is between single sites of a thin, relaxed slab, and isn't the mean's error. In 173 test designs the innermost atoms alone moved the mean by at most about 0.25 eV.", "bulk_HSE06_and_r2SCAN_edges_seconds_on_16_CPUs": 20, "structure_relaxed_by_PET_MAD": {"cell_angstrom": [[-5.374, 0.0, 0.0], [0.0, -14.918, 0.0], [0.0, 0.0, 27.461]], "elements": ["Al", "Al", "Al", "Al", "Al", "Al", "N", "N", "N", "N", "N", "N", "Al", "Al", "Al", "N", "N", "N", "Al", "Al", "Al", "N", "N", "N", "Al", "Al", "Al", "N", "N", "N", "Al", "Al", "Al", "N", "N", "N", "Al", "Al", "Al", "Al", "Al", "Al", "N", "N", "N", "N", "N", "N", "Al", "Al", "Al", "Al", "Al", "Al", "N", "N", "N", "N", "N", "N", "Al", "Al", "Al", "N", "N", "N", "Al", "Al", "Al", "N", "N", "N", "Mo", "Mo", "Mo", "Mo", "Mo", "Mo", "Mo", "Mo", "Mo", "Mo", "Mo", "Mo", "Mo", "Mo", "Mo", "Mo", "Mo", "Mo", "Mo", "Mo", "Mo", "Mo", "Mo", "Mo", "Mo", "Mo", "Mo", "Mo", "Mo", "Mo", "Mo", "Mo", "Mo", "Mo", "Mo", "Mo", "Mo", "Mo", "Mo", "Mo", "Mo", "Mo", "Mo", "Mo"], "positions_angstrom": [[-0.736, -10.03, 5.665], [-0.736, -5.057, 5.665], [-0.736, -0.084, 5.665], [-4.64, -7.544, 5.665], [-4.64, -2.571, 5.665], [-4.64, -12.517, 5.665], [-0.895, -6.821, 5.5], [-0.895, -1.849, 5.5], [-0.895, -11.794, 5.5], [-4.481, -9.308, 5.5], [-4.481, -4.335, 5.5], [-4.481, -14.28, 5.5], [-3.575, -9.928, 6.987], [-3.575, -4.956, 6.987], [-3.575, -14.901, 6.987], [-3.582, -6.853, 7.018], [-3.582, -1.881, 7.018], [-3.582, -11.826, 7.018], [-1.8, -7.442, 6.987], [-1.8, -2.469, 6.987], [-1.8, -12.414, 6.987], [-1.794, -9.339, 7.019], [-1.794, -4.367, 7.019], [-1.794, -14.312, 7.019], [-0.896, -9.942, 8.59], [-0.896, -4.969, 8.59], [-0.896, -14.914, 8.59], [-0.896, -6.867, 8.59], [-0.896, -1.894, 8.59], [-0.896, -11.84, 8.59], [-4.479, -7.456, 8.59], [-4.479, -2.483, 8.59], [-4.479, -12.428, 8.59], [-4.479, -9.353, 8.59], [-4.479, -4.38, 8.59], [-4.479, -14.326, 8.59], [-3.555, -9.95, 10.098], [-3.586, -4.967, 10.133], [-3.604, -14.919, 10.124], [-1.775, -7.459, 10.113], [-1.812, -2.489, 10.115], [-1.794, -12.443, 10.13], [-3.565, -6.867, 10.16], [-3.607, -1.898, 10.177], [-3.582, -11.843, 10.172], [-1.768, -9.36, 10.142], [-1.796, -4.379, 10.152], [-1.815, -14.335, 10.16], [-0.834, -9.986, 11.659], [-0.914, -4.95, 11.729], [-0.952, -14.924, 11.72], [-4.44, -7.458, 11.719], [-4.519, -2.49, 11.732], [-4.47, -12.41, 11.757], [-0.839, -6.84, 11.653], [-0.926, -1.886, 11.689], [-0.886, -11.877, 11.711], [-4.445, -9.353, 11.65], [-4.507, -4.379, 11.702], [-4.545, -14.297, 11.654], [-3.473, -9.904, 13.106], [-3.6, -4.994, 13.213], [-3.758, 0.03, 13.18], [-3.511, -6.904, 13.323], [-3.696, -1.848, 13.324], [-3.533, -11.802, 13.331], [-1.738, -7.521, 13.081], [-1.883, -2.474, 13.144], [-1.754, -12.485, 13.253], [-1.714, -9.349, 13.132], [-1.888, -4.334, 13.209], [-1.878, -14.441, 13.358], [-6.695, -9.209, 15.204], [-4.303, -7.86, 15.261], [-7.286, -6.378, 15.396], [-6.198, -11.798, 15.629], [-3.85, -10.535, 15.513], [-5.816, -14.392, 15.203], [-3.455, -13.124, 15.302], [-5.001, -17.362, 15.227], [-8.053, -15.939, 15.276], [-4.796, -19.965, 15.58], [-7.536, -18.73, 15.424], [-8.189, -8.462, 17.488], [-5.768, -7.166, 17.476], [-3.308, -5.755, 17.549], [-7.679, -11.171, 17.579], [-5.236, -9.8, 17.591], [-7.185, -13.925, 17.498], [-4.725, -12.599, 17.566], [-6.657, -16.578, 17.443], [-4.225, -15.273, 17.471], [-6.208, -19.292, 17.557], [-3.749, -17.918, 17.508], [-6.698, -9.151, 19.738], [-4.255, -7.794, 19.738], [-7.186, -6.438, 19.738], [-6.209, -11.863, 19.738], [-3.766, -10.507, 19.738], [-5.721, -14.575, 19.738], [-3.278, -13.219, 19.738], [-5.232, -17.288, 19.738], [-8.164, -15.932, 19.738], [-4.743, -20.0, 19.738], [-7.675, -18.644, 19.738], [-8.164, -8.472, 21.961], [-5.721, -7.116, 21.961], [-3.278, -5.76, 21.961], [-7.675, -11.185, 21.961], [-5.232, -9.829, 21.961], [-7.186, -13.897, 21.961], [-4.743, -12.541, 21.961], [-6.698, -16.61, 21.961], [-4.255, -15.253, 21.961], [-6.209, -19.322, 21.961], [-3.766, -17.966, 21.961]]}, "structure_relaxed_by_DFT": {"cell_angstrom": [[-5.374, 0.0, 0.0], [0.0, -14.918, 0.0], [0.0, 0.0, 27.461]], "elements": ["Al", "Al", "Al", "Al", "Al", "Al", "N", "N", "N", "N", "N", "N", "Al", "Al", "Al", "N", "N", "N", "Al", "Al", "Al", "N", "N", "N", "Al", "Al", "Al", "N", "N", "N", "Al", "Al", "Al", "N", "N", "N", "Al", "Al", "Al", "Al", "Al", "Al", "N", "N", "N", "N", "N", "N", "Al", "Al", "Al", "Al", "Al", "Al", "N", "N", "N", "N", "N", "N", "Al", "Al", "Al", "N", "N", "N", "Al", "Al", "Al", "N", "N", "N", "Mo", "Mo", "Mo", "Mo", "Mo", "Mo", "Mo", "Mo", "Mo", "Mo", "Mo", "Mo", "Mo", "Mo", "Mo", "Mo", "Mo", "Mo", "Mo", "Mo", "Mo", "Mo", "Mo", "Mo", "Mo", "Mo", "Mo", "Mo", "Mo", "Mo", "Mo", "Mo", "Mo", "Mo", "Mo", "Mo", "Mo", "Mo", "Mo", "Mo", "Mo", "Mo", "Mo", "Mo"], "positions_angstrom": [[-0.736, -10.03, 5.665], [-0.736, -5.057, 5.665], [-0.736, -0.084, 5.665], [-4.64, -7.544, 5.665], [-4.64, -2.571, 5.665], [-4.64, -12.517, 5.665], [-0.895, -6.821, 5.5], [-0.895, -1.849, 5.5], [-0.895, -11.794, 5.5], [-4.481, -9.308, 5.5], [-4.481, -4.335, 5.5], [-4.481, -14.28, 5.5], [-3.575, -9.928, 6.987], [-3.575, -4.956, 6.987], [-3.575, -14.901, 6.987], [-3.582, -6.853, 7.018], [-3.582, -1.881, 7.018], [-3.582, -11.826, 7.018], [-1.8, -7.442, 6.987], [-1.8, -2.469, 6.987], [-1.8, -12.414, 6.987], [-1.794, -9.339, 7.019], [-1.794, -4.367, 7.019], [-1.794, -14.312, 7.019], [-0.896, -9.942, 8.59], [-0.896, -4.969, 8.59], [-0.896, -14.914, 8.59], [-0.896, -6.867, 8.59], [-0.896, -1.894, 8.59], [-0.896, -11.84, 8.59], [-4.479, -7.456, 8.59], [-4.479, -2.483, 8.59], [-4.479, -12.428, 8.59], [-4.479, -9.353, 8.59], [-4.479, -4.38, 8.59], [-4.479, -14.326, 8.59], [-3.555, -9.943, 10.108], [-3.588, -4.961, 10.144], [-3.598, -14.915, 10.127], [-1.77, -7.452, 10.124], [-1.805, -2.487, 10.123], [-1.794, -12.435, 10.136], [-3.559, -6.862, 10.148], [-3.598, -1.895, 10.166], [-3.582, -11.836, 10.158], [-1.769, -9.352, 10.129], [-1.798, -4.376, 10.139], [-1.812, -14.328, 10.137], [-0.835, -9.976, 11.656], [-0.917, -4.939, 11.731], [-0.934, -14.915, 11.7], [-4.428, -7.445, 11.721], [-4.503, -2.484, 11.742], [-4.475, -12.397, 11.758], [-0.828, -6.828, 11.642], [-0.908, -1.878, 11.667], [-0.891, -11.858, 11.69], [-4.448, -9.339, 11.64], [-4.507, -4.372, 11.693], [-4.533, -14.285, 11.634], [-3.491, -9.88, 13.127], [-3.627, -4.977, 13.244], [-3.73, 0.066, 13.172], [-3.492, -6.896, 13.319], [-3.681, -1.818, 13.315], [-3.547, -11.798, 13.322], [-1.704, -7.491, 13.102], [-1.852, -2.447, 13.159], [-1.765, -12.45, 13.257], [-1.723, -9.325, 13.113], [-1.906, -4.318, 13.194], [-1.852, -14.41, 13.288], [-6.724, -9.283, 15.178], [-4.348, -7.869, 15.259], [-7.372, -6.404, 15.406], [-6.257, -11.843, 15.622], [-3.862, -10.564, 15.506], [-5.889, -14.398, 15.185], [-3.538, -13.172, 15.334], [-5.037, -17.367, 15.234], [-8.12, -15.961, 15.307], [-4.852, -19.98, 15.572], [-7.55, -18.718, 15.411], [-8.235, -8.472, 17.475], [-5.803, -7.197, 17.483], [-3.354, -5.778, 17.541], [-7.734, -11.184, 17.577], [-5.284, -9.813, 17.585], [-7.228, -13.949, 17.499], [-4.759, -12.616, 17.57], [-6.693, -16.596, 17.457], [-4.275, -15.286, 17.472], [-6.273, -19.323, 17.547], [-3.795, -17.947, 17.508], [-6.741, -9.17, 19.706], [-4.298, -7.814, 19.706], [-7.23, -6.458, 19.706], [-6.252, -11.882, 19.706], [-3.809, -10.526, 19.706], [-5.764, -14.595, 19.706], [-3.321, -13.238, 19.706], [-5.275, -17.307, 19.706], [-8.207, -15.951, 19.706], [-4.786, -20.019, 19.706], [-7.718, -18.663, 19.706], [-8.207, -8.492, 21.928], [-5.764, -7.136, 21.928], [-3.321, -5.779, 21.928], [-7.718, -11.204, 21.928], [-5.275, -9.848, 21.928], [-7.229, -13.916, 21.928], [-4.786, -12.56, 21.928], [-6.741, -16.629, 21.928], [-4.298, -15.273, 21.928], [-6.252, -19.341, 21.928], [-3.809, -17.985, 21.928]]}, "run_times": ["search of a film's placings with PET-MAD (116 atoms): 62 s on 16 vCPUs (Intel Xeon).", "r²SCAN+rVV10 relaxation of a slab, 5 runs (44 to 116 atoms): 30 to 309 s each on 16 vCPUs (AMD EPYC, Intel Xeon).", "r²SCAN+rVV10 levels of a slab (116 atoms): 117 s on 16 vCPUs (Intel Xeon)."]}